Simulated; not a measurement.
{"formula": "ScNiP", "space_group": "Pnma", "property": "plasma frequency and Fermi velocity", "method": {"name": "r²SCAN", "program": "The DFT code and BoltzTraP2 26.3.1", "known_error": "In our tests on 28 metals, its plasma frequencies missed the measured ones by 13% in the median and were mostly too high, most of all in the magnets Fe and FeSn, at 1.7 and 2.6 times the measured."}, "notes": ["BoltzTraP2 interpolated the bands from 1456 irreducible k-points. The sums over the Fermi surface are at 300 K, without spin–orbit coupling. The plasma frequency is Drude's, unscreened. All electrons are taken to have one mean free path λ, which isn't calculated. Correlations that make electrons heavier are left out."], "caution": "Some of these results are doubtful; see the notes after them.", "structure": {"cell": {"a": 6.326, "b": 3.73, "c": 7.034}, "sites": [["Sc", "4c", 0.0198, 0.25, 0.1857], ["Ni", "4c", 0.1401, 0.25, 0.5608], ["P", "4c", 0.2668, 0.25, 0.8825]], "relaxed_in": "r²SCAN", "starting_structure": "a calculated one from the Materials Project"}, "values": {"plasma_frequency_eV": 0.73, "rms_fermi_velocity_1e5_m_per_s": 2.72, "resistivity_times_mean_free_path_1e-16_ohm_m2": 283, "lowest_plasma_frequency_eV": 0.56, "highest_plasma_frequency_eV": 0.96, "resistivity_times_mean_free_path_along_best_axis_1e-16_ohm_m2": 176, "resistivity_times_mean_free_path_along_worst_axis_1e-16_ohm_m2": 439}, "ground_state": {"method": "r²SCAN", "program": "dft", "energy_above_hull_meV_per_atom": 0, "magnetic_order": "none"}, "notes_on_the_results": {"notes": ["The plasma frequency is 0.96 eV along b, 0.60 along c and 0.56 along a, with a root mean square of 0.73.", "The resistivity times λ is 176 × 10⁻¹⁶ Ω m² along b, 377 along c and 439 along a, with a harmonic mean of 283.", "In this method it has few carriers, whose number rests on a slight overlap of the bands, so these figures are only rough.", "The remaining notes are on the crystal's structure and ground state.", "The ground state's bands, in r²SCAN, touch or overlap only slightly, and that functional can close a real gap."]}, "run_times": {"this_property": ["r²SCAN single point with band energies, 8 runs (12 atoms, 270 k-points): from 8 s (bands at 90 k-points) to 36 s (bands at 728 k-points) on 16 vCPUs (AMD EPYC), summing to 2.7 min.", "BoltzTraP2, band interpolation and Boltzmann transport, 4 runs (12 atoms, 6 bands): from 2 s (90 irreducible k-points) to 10 s (1,456 irreducible k-points) on 4 vCPUs (AMD EPYC), summing to 17 s.", "Together these used 44 vCPU-minutes."]}}